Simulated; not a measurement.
{"formula": "LaGaO3", "space_group": "Pm-3m", "property": "band gap under pressure", "method": {"name": "r²SCAN, from cells of slightly less and more volume with the shape and atoms relaxed, at 0 K", "program": "dft", "known_error": "In our tests of r²SCAN on nine mostly stiff crystals without moments, the gap's dE/d ln V was on average 1.0 eV from the measured one and its dE/dP 7 meV per GPa, though a soft crystal's error per GPa can be many times that."}, "notes": ["The remaining notes are on the crystal's structure and ground state.", "The gap in r²SCAN is typically 20 to 30% too narrow, by our tests."], "caution": "Some of these results are doubtful; see the notes after them.", "structure": {"cell": {"a": 3.878}, "sites": [["La", "1a", 0, 0, 0], ["Ga", "1b", 0.5, 0.5, 0.5], ["O", "3c", 0, 0.5, 0.5]], "relaxed_in": "r²SCAN", "starting_structure": "a calculated one from the Materials Project"}, "values": {"gap_slope_with_pressure_meV_per_GPa": null, "gap_slope_with_log_volume_eV": null, "least_direct_gap_slope_with_log_volume_eV": -1.46, "hydrostatic_bulk_modulus_GPa": 200}, "measured": ["Measured on LaGaO3 (Pnma): bulk modulus 172 GPa (isothermal equation of state from diffraction to 2.2 GPa).", "Measured on LaGaO3 (Pnma): bulk modulus 165 GPa (second-order Birch-Murnaghan fit to published V-P data)."], "ground_state": {"method": "r²SCAN", "program": "dft", "energy_above_hull_meV_per_atom": 40, "band_gap_eV": 3.89, "magnetic_order": "none"}, "notes_on_the_results": {"notes": ["With 2% less and more volume (steps of 0.02 in ln V), and the shape and atoms relaxed, the pressure changes by +4.18 and −3.83 GPa, which is a bulk modulus of 200 GPa.", "The r²SCAN gap changes by +24 meV when squeezed and by −44 meV when stretched. Those make no single slope. The squeezed side alone gives a dE/d ln V of −1.21 eV and the stretched side −2.18, and neither counts as a result.", "The least direct gap changes by +28 meV when squeezed and by −30 meV when stretched, so its dE/d ln V is −1.46 eV and its dE/dP is 7.3 meV per GPa.", "The remaining notes are on the crystal's structure and ground state.", "The crystal lies 40 meV per atom above another structure of this formula, a measured one (COD 1526869) in space group Pnma."]}, "run_times": {"this_property": ["r²SCAN relaxation in a fixed cell, 3 runs (5 atoms, 686 k-points, 1 step): 2 to 5 s each on 4 vCPUs, summing to 12 s.", "r²SCAN single point with band energies, 3 runs (5 atoms, bands at 36 k-points): from 1 s (128 k-points) to 2 s (256 k-points) on 4 vCPUs (AMD EPYC), summing to 5 s.", "Together these used 68 vCPU-seconds."]}}